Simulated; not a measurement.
{"formula": "Ho6Co2Ga", "space_group": "Immm", "property": "Bader charges", "method": {"name": "r²SCAN, with Bader's analysis of the density", "program": "our DFT code", "known_error": "In our tests on ten compounds of lanthanides with 4f in the core, our DFT code's charge on the lanthanide was 0.03 to 0.08 e higher than VASP's, and no other element's differed by more."}, "notes": ["Sites are numbered by element in the order of the structure's list, and are given only where an element's atoms differ by 0.05 e or more.", "A Bader charge is not an oxidation state: in a salt it's usually smaller, and in an alloy it also counts how the atoms share the space.", "Our own script averages the atoms' charges, and gives any maximum of the density on a bond between two like atoms of a non-metal or metalloid to those atoms.", "Electrons between the atoms, as in an electride, count as an atom's unless the density has a maximum there.", "The remaining notes are on the crystal's structure and ground state.", "Ho is calculated as trivalent, with its 4f electrons held in the core, so their moment and levels are left out. Its PAW file is pslibrary's, regenerated with an added f projector that was set by agreement with VASP.", "r²SCAN puts the magnetic metals Cr, Fe and Co too low in energy beside many of their compounds, so one that has been made can seem unstable, most of all where that element is among its competing phases.", "r²SCAN can give a metal moments that are too large, or that the real one lacks, and can choose the wrong order."], "caution": "The crystal's structure or ground state is in some doubt; see the notes after the results.", "structure": {"cell": {"a": 9.258, "b": 9.447, "c": 9.742}, "sites": [["Ho", "8l", 0, 0.2957, 0.2298], ["Ho", "8m", 0.2003, 0, 0.1816], ["Ho", "8n", 0.2844, 0.3167, 0], ["Co", "4g", 0, 0.1206, 0], ["Co", "4i", 0, 0, 0.3883], ["Ga", "2b", 0, 0.5, 0.5], ["Ga", "2d", 0.5, 0, 0.5]], "relaxed_in": "r²SCAN", "starting_structure": "a measured one from the Crystallography Open Database"}, "values": {"mean_charges_e": {"Ho": 0.94, "Co": -1.76, "Ga": -2.12}, "charges_of_unlike_sites_e": {"Ho1": 0.74, "Ho2": 1.02, "Ho3": 1.07, "Co1": -1.68, "Co2": -1.84, "Ga1": -2.2, "Ga2": -2.04}, "mean_basin_volumes_Å3": {"Ho": 21.8, "Co": 23.3, "Ga": 35.4}}, "ground_state": {"method": "r²SCAN", "program": "our DFT code", "energy_above_hull_meV_per_atom": 16, "magnetic_order_without_4f_moments": "antiferromagnetic", "kind_of_order_is_decided_in_this_method": false}, "notes_on_the_results": {"notes": ["The remaining notes are on the crystal's structure and ground state.", "Started from a learned potential's guess instead, DFT relaxes the crystal into another form, with space group Immm and 23.49 Å³ per atom, which is 4 meV per atom lower.", "The magnetic order is undecided, since the lowest states are too close to rank with confidence."]}, "run_times": {"this_property": ["Our DFT code, r²SCAN single point with Bader charges (36 atoms, 108 k-points, spin-polarised): 4.0 min on 16 vCPUs (AMD EPYC)."]}}